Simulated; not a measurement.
{"what": "The passage of one Cr atom through monolayer h-BN with a 21.8° tilt boundary of pentagons and heptagons, with B–B bonds.", "series": ["Metals through monolayer h-BN with a 21.8° tilt boundary of pentagons and heptagons, with B–B bonds (the metal changes)", "Cr through openings in monolayer h-BN (the opening changes)"], "method": "Plane-wave PAW DFT in our DFT code, with a smooth cutoff about 510 eV, Gaussian smearing of 0.01 eV, a dipole correction and a search for lower electronic states at each minimum and top. Structures, and every value that names no other method, are from r²SCAN+rVV10 on Γ alone, at its own lattice constant. The values of HSE06+rVV10, rev-vdW-DF2, RPBE are single points at those structures, and not their own minima or saddles. HSE06's rVV10 has our DFT code's own fitted damping. RPBE has no dispersion. The periodic cell is neutral, with one guest, and the sheet free-standing, with no substrate, metal film or field. Energies are static, with no zero-point or thermal terms, and with collinear spin and no spin–orbit coupling.", "search": "The learned potential PET-MAD-S 1.6 proposed the structures: it dropped the atom on up to ten spots of each face (or of one, where they're alike) and put it at 16 random places in the sheet, all within 2.3 Å of the defect's middle, and relaxed 15 ways through, of which 1 had its minima relaxed in DFT. The minima and tops given here were then relaxed in r²SCAN+rVV10, with every atom free and the cell fixed, the tops by a climbing elastic band. The atom was also dropped into the widest channel in r²SCAN+rVV10 itself. The path is the lowest over all those hops, which may be joined through copies by symmetry. Hops that looked far lower than the highest weren't climbed. No path was tried on which the atom stays behind in place of one of the sheet's, so a lower route may exist.", "lab_check": "The barriers are unchecked, as we found no measured one for a metal's passage through a known opening. Against related measurements, mostly on supported sheets or bulk crystals, r²SCAN+rVV10 missed two of our marks. Taking a top under the free atom's energy plus 0.3 eV as passable, it gave 4 of 5 reported outcomes (3 of them inferred with DFT's help), but not the only one that was blocked, Au at bilayer silica. For K on graphene it gave a binding 46% (0.46 eV) stronger, and a height just over 7% lower, than those on graphite, against marks of 25% and 7%. It met our marks on 6 bond lengths in graphene's holes (1.2% off on average; 4 are EXAFS fits of N-doped carbon powders) and on adatoms' sites and magnetism (5 of 6 right, but not Co's site).", "known_errors": "The search can miss a lower path or minimum. A second one, with other random starts and twice the effort, moved 5 of 58 random cases' barriers by over 0.1 eV: one down by 0.4 eV (53%), and four up by 8 to 14%. Another learned potential led DFT to a barrier over 0.1 eV lower in 2 of 27 (by 4 to 5%), and to such a deeper minimum in 1 of 28 (by 7% of its binding). Cells about twice as large moved 10 barriers by 0.05 eV on average (1.5% of their mean, but 45% of the smallest), and their binding energies by up to 7%, though the cases that depend most on the k-mesh weren't among them. In 4 cases VASP, on the same structures, differed by up to 0.02 eV in the barrier (at most 8%) and up to 0.13 eV in the binding energy (29% of that one).", "definitions": "A minimum counts if the guest has pulled none of the sheet's atoms from its place and lies within 3.1 Å of the defect's axis, or else only where no other was found. A landing is the lowest such one that an atom dropped from that side relaxed into, which can lie within the sheet, or at which the proposed paths stopped at over 0.5 Å from the middle on that side, if the way from there has the same top. A barrier is the path's top over that landing, so it leaves out the energy to get away again afterwards. The binding energy is the free atom's and the empty sheet's, less that of the deepest minimum that counts, which needn't lie on the path. A height is over the sheet's middle plane, as that lies about the atom. The solid metal is antiferromagnetic bcc Cr.", "empty_sheet": {"cell": "B48N48", "unstrained_lattice_constant_A": 2.499, "faces_are_alike": false, "widest_straight_channel_radius_to_the_nuclei_A": 1.59, "buckling_A": 2.13, "cell_moment_muB": {"r²SCAN+rVV10": 0.0, "HSE06+rVV10": 0.0, "rev-vdW-DF2": 0.0, "RPBE": 0.0}, "highest_filled_and_lowest_empty_level_from_the_upper_vacuum_eV": {"r²SCAN+rVV10": [-5.38, -2.05], "HSE06+rVV10": [-5.95, -1.81]}, "about": "The cell holds two opposed boundaries, 9.7 Å apart, and its sides were relaxed before the guest came. The second has the other element's like bonds, and the levels can be its."}, "free_atom_moment_muB": {"r²SCAN+rVV10": 6.0, "HSE06+rVV10": 6.0, "rev-vdW-DF2": 6.0, "RPBE": 6.0}, "outcome": "In r²SCAN+rVV10 the cell's moment is 6 μB at the upper landing and 2 at the top, so the barrier assumes that the spin changes freely on the way.", "energies": {"barrier_from_above_eV": {"r²SCAN+rVV10": 2.96, "HSE06+rVV10": 3.46, "rev-vdW-DF2": 2.28, "RPBE": 2.46}, "barrier_from_below_eV": {"r²SCAN+rVV10": 2.83, "HSE06+rVV10": 3.3, "rev-vdW-DF2": 2.1, "RPBE": 2.16}, "binding_energy_eV": {"r²SCAN+rVV10": 0.66, "HSE06+rVV10": 0.54, "rev-vdW-DF2": 0.68, "RPBE": 0.34}, "top_over_the_free_atom_eV": {"r²SCAN+rVV10": 2.3, "HSE06+rVV10": 2.92, "rev-vdW-DF2": 1.6, "RPBE": 2.12}, "deepest_minimum_over_the_solid_metal_eV": {"r²SCAN+rVV10": 3.09}, "top_over_the_solid_metal_eV": {"r²SCAN+rVV10": 6.05}, "deepest_minimum_over_an_adatom_on_the_perfect_sheet_eV": {"r²SCAN+rVV10": -0.4, "HSE06+rVV10": -0.35, "rev-vdW-DF2": -0.43, "RPBE": -0.47}, "top_over_an_adatom_on_the_perfect_sheet_eV": {"r²SCAN+rVV10": 2.56, "HSE06+rVV10": 3.1, "rev-vdW-DF2": 1.84, "RPBE": 1.99}}, "agreement": {"barrier_from_above": "The 4 functionals span 1.18 eV (40% of r²SCAN+rVV10's value), and agree on the sign.", "binding_energy": "The 4 functionals span 0.34 eV (52% of r²SCAN+rVV10's value), and agree on the sign.", "top_over_the_free_atom": "The 4 functionals span 1.32 eV (57% of r²SCAN+rVV10's value), and agree on the sign."}, "rates": {"about": "log₁₀ of the passages a second of an atom at the upper landing, by Arrhenius's law with an assumed, and not calculated, attempt frequency of 10¹³ per second. It leaves out getting away on the far side, and the atom's leaving by easier ways.", "at_100_C": {"r²SCAN+rVV10": -27.0, "HSE06+rVV10": -33.7, "rev-vdW-DF2": -17.8, "RPBE": -20.2, "spread_in_decades": 15.9}, "at_400_C": {"r²SCAN+rVV10": -9.2, "HSE06+rVV10": -12.9, "rev-vdW-DF2": -4.1, "RPBE": -5.4, "spread_in_decades": 8.8}}, "landing_from_above": {"height_A": 2.45, "nearest_neighbours_A": {"B": [2.48, 2.48]}, "guest_hirshfeld_moment_muB": 5.36, "guest_bader_charge_e": 0.28, "largest_move_of_a_sheet_atom_A": 0.06, "cell_moment_muB": {"r²SCAN+rVV10": 6.0, "HSE06+rVV10": 6.0, "rev-vdW-DF2": 6.0, "RPBE": 6.0}, "highest_filled_and_lowest_empty_level_from_the_upper_vacuum_eV": {"r²SCAN+rVV10": [-4.11, -2.37], "HSE06+rVV10": [-4.22, -2.19]}}, "landing_from_below": {"height_A": -2.23, "nearest_neighbours_A": {"B": [2.51, 2.51]}, "guest_hirshfeld_moment_muB": 5.35, "guest_bader_charge_e": 0.27, "largest_move_of_a_sheet_atom_A": 0.04, "cell_moment_muB": {"r²SCAN+rVV10": 6.0, "HSE06+rVV10": 6.0, "rev-vdW-DF2": 6.0, "RPBE": 6.0}, "highest_filled_and_lowest_empty_level_from_the_upper_vacuum_eV": {"r²SCAN+rVV10": [-4.08, -2.45], "HSE06+rVV10": [-4.09, -2.2]}}, "top_of_the_path": {"height_A": -0.1, "nearest_neighbours_A": {"N": [1.85, 2.0, 2.23], "B": [1.87, 1.93, 1.97, 2.24]}, "guest_hirshfeld_moment_muB": 1.99, "guest_bader_charge_e": 0.95, "sheet_bonds_opened": ["B–N from 1.52 to 2.74 Å"], "largest_move_of_a_sheet_atom_A": 1.26, "cell_moment_muB": {"r²SCAN+rVV10": 2.0, "HSE06+rVV10": 2.0, "rev-vdW-DF2": 2.0, "RPBE": 2.0}, "highest_filled_and_lowest_empty_level_from_the_upper_vacuum_eV": {"r²SCAN+rVV10": [-4.11, -2.69], "HSE06+rVV10": [-4.4, -2.09]}, "energy_of_bending_the_sheet_alone_eV": 4.84}, "path": {"about": "From above to below, in r²SCAN+rVV10. Energies count from the landing from above, and the images' include the smearing's entropy.", "steps": [{"minimum_eV": 0.0, "height_A": 2.45, "nearest_neighbours_A": {"B": [2.48, 2.48]}}, {"hop": "climbed", "top_eV": 1.32, "images_height_A": [2.45, 2.25, 2.15, 1.82, 1.76, 1.76], "images_eV": [0.0, 0.04, 0.23, 1.32, 1.27, 1.26], "images_cell_moment_muB": [6.0, 6.0, 6.0, 4.0, 4.0, 4.0]}, {"minimum_eV": 1.26, "height_A": 1.76, "nearest_neighbours_A": {"N": [1.9], "B": [2.08]}}, {"hop": "climbed", "top_eV": 2.96, "images_height_A": [1.76, 1.63, 0.75, -0.1, -0.81, -1.38, -1.9, -2.06, -2.23], "images_eV": [1.26, 1.36, 2.72, 2.96, 2.76, 1.92, 0.53, 0.22, 0.13], "images_cell_moment_muB": [4.0, 4.0, 2.0, 2.0, 2.0, 4.0, 6.0, 6.0, 6.0]}, {"minimum_eV": 0.13, "height_A": -2.23, "nearest_neighbours_A": {"B": [2.51, 2.51]}}], "crosses_this_far_from_the_axis_A": 0.3}, "structures": {"about": "Cartesian positions in Å, from r²SCAN+rVV10, of the guest and of 24 of the sheet's atoms about its way.", "cell": [[13.252, 0.0, 0.0], [0.0, 19.331, 0.0], [0.0, 0.0, 14.0]], "empty": ["N 2.84 1.18 1.08", "B 0.93 -3.14 0.40", "B 1.44 0.83 1.02", "B 1.44 -0.83 1.02", "N 0.45 -1.79 0.70", "B 3.67 0.00 1.03", "N 2.84 -1.18 1.08", "B -0.96 -1.41 0.66", "N -3.78 -1.18 1.08", "B -3.30 -2.42 0.64", "N -1.87 -2.55 0.48", "B -2.95 0.00 1.03", "N -1.51 0.00 0.80", "N -3.78 1.18 1.08", "B -3.30 2.42 0.64", "B -1.41 -3.88 0.17", "N -1.87 2.55 0.48", "B -1.41 3.88 0.17", "N 0.45 1.79 0.70", "B -0.96 1.41 0.66", "B 0.93 3.14 0.40", "N 0.00 4.20 0.11", "N 2.35 3.44 0.35", "B 3.33 2.42 0.64"], "landing_from_above": ["Cr 0.64 0.01 3.27", "N 2.85 1.18 1.10", "B 0.93 -3.13 0.40", "B 1.44 0.83 1.08", "B 1.44 -0.83 1.09", "N 0.45 -1.79 0.70", "B 3.68 0.00 1.05", "N 2.85 -1.17 1.12", "B -0.96 -1.41 0.66", "N -3.78 -1.18 1.10", "B -3.30 -2.41 0.65", "N -1.87 -2.54 0.47", "B -2.95 0.00 1.04", "N -1.51 0.00 0.81", "N -3.78 1.18 1.09", "B -3.30 2.41 0.63", "B -1.41 -3.88 0.17", "N -1.87 2.54 0.45", "B -1.41 3.88 0.14", "N 0.45 1.79 0.68", "B -0.96 1.41 0.65", "B 0.93 3.13 0.37", "N 0.00 4.19 0.07", "N 2.35 3.43 0.33", "B 3.33 2.41 0.63"], "landing_from_below": ["Cr 1.17 0.00 -1.37", "N 2.85 1.17 1.08", "B 0.93 -3.15 0.40", "B 1.45 0.82 0.99", "B 1.45 -0.82 0.99", "N 0.44 -1.80 0.69", "B 3.68 0.00 1.03", "N 2.85 -1.18 1.08", "B -0.97 -1.41 0.66", "N -3.78 -1.18 1.08", "B -3.30 -2.42 0.64", "N -1.87 -2.55 0.48", "B -2.95 0.00 1.02", "N -1.51 0.00 0.80", "N -3.78 1.18 1.08", "B -3.30 2.42 0.65", "B -1.41 -3.89 0.17", "N -1.87 2.55 0.49", "B -1.41 3.89 0.19", "N 0.44 1.80 0.70", "B -0.97 1.41 0.67", "B 0.93 3.15 0.41", "N 0.00 4.20 0.13", "N 2.35 3.44 0.37", "B 3.33 2.42 0.65"], "top_of_the_path": ["Cr -0.20 0.19 1.11", "N 2.95 1.21 1.14", "B 0.89 -3.23 0.65", "B 1.57 0.95 1.25", "B 1.46 -0.87 1.23", "N 0.39 -1.95 1.20", "B 3.72 0.01 1.00", "N 2.86 -1.15 1.11", "B -1.11 -1.83 1.43", "N -3.90 -1.29 1.25", "B -3.39 -2.58 0.91", "N -1.98 -2.88 0.99", "B -3.00 -0.19 1.53", "N -1.68 -0.58 1.90", "N -3.72 1.13 1.30", "B -3.28 2.48 1.00", "B -1.47 -4.08 0.43", "N -1.88 2.89 1.04", "B -1.39 4.13 0.50", "N 0.55 2.04 1.06", "B -0.89 1.93 1.18", "B 1.02 3.32 0.58", "N 0.04 4.35 0.33", "N 2.43 3.52 0.40", "B 3.40 2.45 0.64"]}, "run_times": ["relaxation with r²SCAN+rVV10 in our DFT code (2 atoms): 4 s on 8 vCPUs (AMD EPYC).", "starting structures, relaxed by the learned potential PET-MAD-S 1.6 (96 atoms): 117 s on 4 vCPUs (AMD EPYC).", "relaxation with r²SCAN+rVV10 in our DFT code (96 atoms): 33 s on 16 vCPUs (AMD EPYC).", "r²SCAN+rVV10 relaxations in our DFT code, with searches for lower electronic states, 13 runs (96 to 97 atoms): 25 to 324 s each on 16 vCPUs (AMD EPYC).", "a search for resting places and paths, by the learned potential PET-MAD-S 1.6 (97 atoms): 2,179 s on 8 vCPUs (AMD EPYC).", "r²SCAN+rVV10 climbing elastic band in our DFT code, with a search for lower electronic states at its top, 2 runs (97 atoms): 1,010 to 2,183 s each on 16 vCPUs (AMD EPYC).", "single points in our DFT code, with searches for lower electronic states, by r²SCAN+rVV10, rev-vdW-DF2, RPBE, 5 runs (1 to 97 atoms): 37 to 429 s each on 16 vCPUs (AMD EPYC).", "HSE06+rVV10 single point in our DFT code, started from r²SCAN+rVV10's, with searches for lower electronic states, 4 runs (96 to 97 atoms): 18 to 34 s each on one H200.", "single points in our DFT code, with searches for lower electronic states, by r²SCAN+rVV10 (96 atoms): 69 s on 16 vCPUs (AMD EPYC).", "HSE06+rVV10 single point in our DFT code, started from r²SCAN+rVV10's, with searches for lower electronic states (1 atoms): 13 s on one H100.", "r²SCAN+rVV10 relaxation of the solid metal in our DFT code (2 atoms): 12 s on 8 vCPUs (AMD EPYC)."]}